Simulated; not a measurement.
{"formula": "ZrMoMn", "space_group": "Imma", "property": "orbital make-up of the electronic states", "method": {"name": "r²SCAN, with Löwdin's projections of the states", "program": "our DFT code", "known_error": "In our tests on 61 crystals, our DFT code and VASP agreed within 0.05 eV on a centre and 1 point on a share nine times in ten, but another choice of orbitals often changes a share by 10 to 60% of itself, and typically moves a centre by 0.1 eV, or by 0.3 for an early metal's d and 0.7 for a metal's p."}, "notes": ["Our DFT code projects the states on free atoms' orbitals, made orthogonal by Löwdin's method, and our own script averages over energy, so counts and shares are approximate.", "A shell's centre is the mean energy of the middle 80% of its filled states, over all its element's atoms, and its marks are the means around their 10% and 90% points. Its count includes its share of the bonds, so a formally empty shell has one too.", "Energies are from the Fermi level, and states are counted down to −12 eV, or −17 for Zr 4d and Mo 4d. A shell may have gaps between its marks, so its centre is a mean and needn't be a level. Weight in a distant band can pull a mark far out, and the centre too.", "Densities of states are of both spins, and are converged to about 5%, except beside narrow peaks and in dips. Those at the Fermi level are averaged over about 0.1 eV, so beside a steep edge they take in its tail.", "The rest of the states lies in shells that aren't named, such as most elements' outer s, or in no orbital, as between the atoms. Most metals' empty p shells aren't projected on, so their neighbours' counts and shares take in part of that weight.", "The remaining notes are on the crystal's structure and ground state.", "r²SCAN can give a metal moments that are too large, or that the real one lacks, and can choose the wrong order."], "structure": {"cell": {"a": 5.122, "b": 5.32, "c": 7.461}, "sites": [["Zr", "4e", 0, 0.25, 0.6257], ["Mo", "4c", 0.25, 0.25, 0.25], ["Mn", "4a", 0, 0, 0]], "relaxed_in": "r²SCAN", "starting_structure": "a calculated one, made by putting other elements into a structure from the Materials Project or the Crystallography Open Database and relaxing it with the learned potential PET-OMat"}, "values": {"filled_shells": {"Zr 4d": {"electrons_per_atom": 3.0, "centre_eV": -1.83, "lower_mark_eV": -3.8, "upper_mark_eV": -0.5}, "Mo 4d": {"electrons_per_atom": 5.4, "centre_eV": -2.31, "lower_mark_eV": -4.0, "upper_mark_eV": -0.8}, "Mn 3d": {"electrons_per_atom": 5.7, "centre_eV": -2.32, "lower_mark_eV": -3.8, "upper_mark_eV": -0.8}}, "states_at_the_fermi_level_per_eV_per_atom": 0.69, "mean_states_per_eV_per_atom_in_ranges_from_the_fermi_level": {"−1.5 to 0 eV": 1.09, "−0.3 to 0 eV": 0.66, "0 to 0.3 eV": 0.81, "0 to 1.5 eV": 0.94}, "shares_at_the_fermi_level_percent": {"Zr 4d": 30, "Mo 4d": 28, "Mn 3d": 27, "the rest": 15}, "states_at_the_fermi_level_per_eV_per_atom_of_its_element": {"Zr 4d": 0.62, "Mo 4d": 0.58, "Mn 3d": 0.56}}, "ground_state": {"method": "r²SCAN", "program": "our DFT code", "energy_above_hull_meV_per_atom": 41, "magnetic_order": "antiferromagnetic"}, "notes_on_the_results": {"notes": ["Within 1.5 eV of the Fermi level the density of states, per eV and atom and averaged over about 0.1 eV, is highest (1.52) at −1.25 eV. Within 1.5 eV of the Fermi level it is lowest (0.61) at −0.30 eV."]}, "run_times": {"this_property": ["Our DFT code, r²SCAN single point with density of states (12 atoms, 245 k-points, 1,521-point k-mesh for the density of states, spin-polarised): 61 s on 16 vCPUs (AMD EPYC)."]}}